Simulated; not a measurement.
{"formula": "Lu3RuO7", "space_group": "Amm2", "property": "relaxed structure and formation energy", "method": {"name": "r²SCAN", "program": "dft", "known_error": "On oxides and halides in our tests, it missed measured formation enthalpies by 0.07 eV per atom and volumes by 1% on average. Its competing phases and elements may have used any of our builds. Put on one zero, their energies agreed within 0.13 meV per atom in nine of ten, but about one magnetic run in fifty ended in another state."}, "notes": ["A learned potential took the relaxation's first steps, and DFT finished it. No distortion of lower symmetry was looked for, except any that an order of spins or orbitals brings, so the crystal may be unstable against one.", "The hull is built from a list of measured and predicted phases of these elements, in the same method. Most of those were relaxed by a learned potential and then loosely by DFT, which in a few left the potential's cell as it was.", "In our tests the cohesive energies of 22 transition metals missed by 0.4 eV per atom on average, and a compound carries its elements' errors in proportion.", "A label such as Lu1 counts that element's sites, in the structure's order.", "The formation energy is relative to hcp Lu (ferromagnetic in r²SCAN, unlike the real metal; the moments lower that metal by about 25 meV per Lu atom), hcp Ru and O₂ molecules.", "Its gap is called direct or indirect in the zone of the magnetic cell, which is twice as large as the crystal's primitive cell and folds its bands.", "The calculation leaves out spin–orbit coupling, which is strong on Ru, and can change or remove the moments, and with them the order and any gap.", "r²SCAN can choose the wrong magnetic order, or give one to a crystal that really has none."], "caution": "Some of these results are doubtful; see the notes after them.", "structure": {"cell": {"a": 7.199, "b": 10.224, "c": 7.316}, "sites": [["Lu", "4c", 0.2469, 0, 0], ["Lu", "4d", 0, 0.2225, 0.3291], ["Lu", "4e", 0.5, 0.2314, 0.752], ["Ru", "4c", 0.2514, 0, 0.5438], ["O", "2a", 0, 0, 0.4568], ["O", "2b", 0.5, 0, 0.6416], ["O", "4d", 0, 0.1356, 0.0605], ["O", "4e", 0.5, 0.1334, 0.0199], ["O", "8f", 0.2132, 0.1288, 0.7417], ["O", "8f", 0.2904, 0.1333, 0.3675]], "relaxed_in": "r²SCAN", "before_relaxation": {"source": "a guess, made by putting other elements into another crystal's structure, and relaxing or resizing it with learned potentials", "space_group": "Cmcm", "cell": {"a": 10.175, "b": 7.165, "c": 7.16}, "sites": [["Lu", "4a", 0, 0, 0], ["Lu", "8g", 0.224, 0.2957, 0.25], ["Ru", "4b", 0, 0.5, 0], ["O", "4c", 0, 0.408, 0.25], ["O", "8g", 0.1337, 0.0228, 0.25], ["O", "16h", 0.1295, 0.3076, 0.5398]]}}, "values": {"formation_energy_eV_per_atom": -3.0, "energy_above_hull_meV_per_atom": 0, "cohesive_energy_eV_per_atom": 6.56, "band_gap_eV": 1.18, "gap_is_direct": false, "least_direct_gap_eV": 1.19, "density_g_per_cm3": 9.1, "volume_Å3_per_atom": 12.24, "magnetic_order": "antiferromagnetic", "kind_of_order_is_decided_in_this_method": true, "net_moment_μB_per_formula_unit": 0.0, "dimensions_of_bonding": 3, "is_polar": true, "nearest_neighbours_Å": {"Ru–O": 1.9, "Lu–O": 2.16}, "neighbours": {"Lu1": "8 O (6 at 2.28 to 2.32 and 2 at 3.03 Å) [1 more O at 3.19 Å]", "Lu2 and Lu3": "7 O at 2.16 to 2.50 Å [distorted LuO₇ pentagonal bipyramid; more O from 3.35 Å]", "Ru": "6 O at 1.90 to 1.98 Å [RuO₆ octahedron, angles 82 to 97°]", "O1 and O2": "2 Ru at 1.92 to 1.93 Å (136 to 141° apart) and 2 Lu at 2.46 to 2.50 Å", "O3 and O4": "4 Lu at 2.16 to 2.30 Å", "O5": "1 Ru at 1.98 Å and 3 Lu (1 at 2.25 and 2 at 2.32 Å)", "O6": "1 Ru at 1.90 Å and 3 Lu (1 at 2.21, 1 at 2.30 and 1 at 3.03 Å)"}, "shortest_distances_of_other_pairs_Å": {"Lu–Ru": 3.3, "Lu–Lu": 3.49, "Ru–Ru": 3.58}, "lowest_mixture_of_other_formulas": [{"formula": "LuRuO4", "space_group": "P2_1/c", "share_of_atoms": 0.545, "formation_energy_eV_per_atom": -2.276, "structure_is_by_analogy": true}, {"formula": "Lu2O3", "space_group": "Ia-3", "share_of_atoms": 0.455, "formation_energy_eV_per_atom": -3.86, "structure_is_from": "the Materials Project"}], "energy_above_that_mixture_meV_per_atom": -4}, "notes_on_the_results": {"notes": ["The crystal's relaxation began in space group Cmcm with 22 atoms in the primitive cell, and didn't keep that symmetry.", "Through its 8 O, Lu1 shares edges with 10 Lu and 2 Ru. Through their 7 O, Lu2 and Lu3 each share edges with 6 Lu and 2 Ru, and corners with 3 Lu and 2 Ru. Through its 6 O, Ru shares edges with 6 Lu, and corners with 4 Lu and 2 Ru (Ru–O–Ru 136 to 141°).", "Another structure of this formula, one built by analogy with a form of Tb₃RuO₇, in space group Cmcm, lies 5 meV per atom above the crystal, which counts as a tie, and has nearly the same volume.", "The pattern of the opposed spins is in doubt, since the order that was lowest in rougher runs seems to lack a change of structure by which the ground state gained.", "Without a U, the gap in r²SCAN of a compound with moments on an open d shell can be several times too narrow."]}, "run_times": {"relaxation_and_ground_state": ["The learned potential PET-MAD, first guess at the structure, which DFT may not use (22 atoms): 20 s on 4 vCPUs (Intel Xeon).", "r²SCAN single point, 4 runs (22 atoms): from 15 s (72 k-points, light settings) to 27 s (64 k-points, spin-polarised, light settings) on 4 vCPUs (AMD EPYC), summing to 93 s.", "r²SCAN single point, 17 runs (spin-polarised): from 9 s (22 atoms, 72 k-points, light settings) to 5.0 min (44 atoms, 108 k-points) on 16 vCPUs, summing to 15 min.", "r²SCAN relaxation, 5 runs (spin-polarised): from 20 s (22 atoms, 72 k-points, 6 steps) to 92 s (44 atoms, 36 k-points, 5 steps) on 16 vCPUs (AMD EPYC), summing to 5.3 min.", "r²SCAN single point with band energies, 3 runs (44 atoms, 108 k-points, spin-polarised): from 1.8 min (bands at 10 k-points) to 3.4 min (bands at 70 k-points) on 16 vCPUs (AMD EPYC), summing to 7.9 min.", "Together these used 7.6 vCPU-hours."]}}